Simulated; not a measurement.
{"formula": "RbBa4F10", "space_group": "I4/mmm", "property": "Bader charges", "method": {"name": "r²SCAN, with Bader's analysis of the density", "program": "our DFT code", "known_error": "In our tests on over 100 crystals, our DFT code's and VASP's mean charges of an element differed by 0.01 e in the median, and by about 0.3 e at most, in perchlorates, where our DFT code's match a calculation with all the electrons."}, "notes": ["Sites are numbered by element in the order of the structure's list, and are given only where an element's atoms differ by 0.05 e or more.", "A Bader charge is not an oxidation state: in a salt it's usually smaller, and in an alloy it also counts how the atoms share the space.", "Our own script averages the atoms' charges, and gives any maximum of the density on a bond between two like atoms of a non-metal or metalloid to those atoms.", "Electrons between the atoms, as in an electride, count as an atom's unless the density has a maximum there.", "The remaining notes are on the crystal's structure and ground state.", "r²SCAN can give a metal moments that are too large, or that the real one lacks, and can choose the wrong order."], "caution": "The crystal's structure or ground state is in some doubt; see the notes after the results.", "values": {"mean_charges_e": {"Rb": 0.91, "Ba": 1.72, "F": -0.78}, "charges_of_unlike_sites_e": {"F1": -0.86, "F2": -0.67, "F3": -0.85}, "mean_basin_volumes_Å3": {"Rb": 25.5, "Ba": 24.2, "F": 17.0}}, "structure": {"cell": {"a": 4.372, "c": 32.151}, "sites": [["Rb", "2a", 0, 0, 0], ["Ba", "4e", 0, 0, 0.2017], ["Ba", "4e", 0, 0, 0.3949], ["F", "4d", 0, 0.5, 0.25], ["F", "8g", 0, 0.5, 0.0575], ["F", "8g", 0, 0.5, 0.1535]], "relaxed_in": "r²SCAN", "starting_structure": "a calculated one from the Alexandria database"}, "ground_state": {"method": "r²SCAN", "program": "our DFT code", "energy_above_hull_meV_per_atom": 56, "magnetic_order": "antiferromagnetic", "kind_of_order_is_decided_in_this_method": false}, "notes_on_the_results": {"notes": ["The basins leave out 5% of the cell, where the density is under 0.001 electrons per bohr³.", "The remaining notes are on the crystal's structure and ground state.", "The magnetic order is undecided, since the lowest states are too close to rank with confidence.", "A distortion to a lower symmetry strains the crystal by up to 2.2%, which is averaged out in the structure that is given.", "The ground state's Fermi level lies about 0.2 eV below a gap of about 7.1 eV, with 1 hole between them for every 15 atoms. The crystal's carriers and moments are those of holes in its anions' p bands. A functional without exact exchange spreads such holes too far, and so can a hybrid on the same symmetric structure. A real crystal would probably trap them, on single anions or in bonds between two, and not be a magnetic metal."]}, "run_times": {"this_property": ["Our DFT code, r²SCAN single point with Bader charges (30 atoms, 144 k-points, spin-polarised): 5.1 min on 16 vCPUs (AMD EPYC)."]}}